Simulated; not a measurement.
{"title": "Selective deposition: a molecule's loss from a full layer of aniline on wurtzite CoO(0001) with 5.7 bridging OH per nm² (a model of cobalt's native oxide), by H₂ [hydrogen]", "notation": "A star marks what is bound to the surface. Where an atom or a bond is called the face's, it may be the layer's.", "scope": "Only a few sorts of loss were searched, and “the by-product” is whatever leaves the layer. No other isomer of what leaves was searched.", "series": [{"series": "Selective deposition: a molecule's loss from a layer of aniline on each surface, by H₂ [hydrogen]", "what_changes": "the surface"}, {"series": "Selective deposition: a molecule's loss from a layer of each inhibitor on wurtzite CoO(0001) with 5.7 bridging OH per nm² (a model of cobalt's native oxide), by H₂ [hydrogen]", "what_changes": "the inhibitor"}, {"series": "Selective deposition: a molecule's loss from a layer of aniline on wurtzite CoO(0001) with 5.7 bridging OH per nm² (a model of cobalt's native oxide), by each co-reactant", "what_changes": "the co-reactant"}], "method": {"slab": "The slab was cut from the bulk crystal, with 3 bilayers, an OH across each pair of top Co, and H on half of its back's O, so that every Co is Co(II) with four bonds. The whole slab was relaxed, and its lowest bilayer then held. An anneal with a learned potential moved half of the OH to other pairs, which r²SCAN+rVV10 found lower. Its moments are opposed, in the lowest collinear order that a search found, and its lattice is kept hexagonal. It carries a layer of C₆H₆N from aniline, held by N–Co bonds, in place of some of the face's OH (aniline + OH* → C₆H₆N* + H₂O), with 5 in the cell, or 3.6 per nm². Learned potentials proposed that packing, and it's full by our own criterion. For each sort of loss up to three molecules were tried, from the half that the potential finds better held (or the nearest pairs, for a disulfide), and the easiest is given. A weaker one may go sooner, and the last ones later. For this record DFT relaxed all but the 40 held atoms of the slab's 175 (Co₄₈C₃₀H₄₁N₅O₅₁), in a periodic cell of 12.74 by 12.74 Å at 120° (1.40 nm²) that is 30 Å high.", "dft": "Plane-wave PAW DFT in our DFT code, with a cutoff of 540 eV (around which the plane waves fade out), the Γ point alone, Gaussian smearing of 0.01 eV and a dipole correction. Each gas is one molecule in a box, at the same cutoff. Structures were converged on r²SCAN+rVV10's own forces, to 0.03 eV/Å unless a doubt says otherwise, by our optimiser, in which a learned potential only chooses the next point. Each energy is then a single point with a search for lower electronic states, magnetic ones included. That search keeps the slab's magnetic order. The values in HSE06-D3(BJ), optB88-vdW and rev-vdW-DF2 are such single points on r²SCAN+rVV10's structures, and not those methods' own minima or saddles. ωB97M-V was run only where r²SCAN+rVV10 gives the slab a gap of over 1.2 eV in all the states concerned.", "search_for_poses": "The bound state is the lowest unreacted one that the searches for reactions met, so only places near the reacting sites were tried.", "search_for_reactions": "The sorts of reaction were chosen by rule, from the molecule's groups and the face's sites. Each was searched with the potential PET-MAD (PET-MAD-S 1.6, learned from r²SCAN without spin), with D3(BJ) added, from many docked starts at a few sites of each kind, by climbing from half-made bonds and by driving them. DFT followed the likeliest paths of the likeliest sorts, going by their tops and by how firmly their products are held. A product is its own path's, and a lower one may lie at another site. A saddle has a negative curvature in DFT, and was followed down on both sides. No barrier was searched for between the gas, the bound state and a path's own start. A lower path, or another reaction altogether, may exist.", "warnings": "The optimiser's points go through the program's interface for dynamics, which can warn of a trajectory's energy whenever the search jumps to an unrelated structure. A real change of electronic state at a given structure shows against its single point, and is then listed as a doubt.", "states": "All of these are r²SCAN+rVV10's, unless a key names another method. An atom's number is its place in the cell, and a bonded neighbour is any atom within about 1.3 times the sum of the covalent radii, which at a saddle can be a mere contact. Energies count from the surface before the step, with any arriving gas far away. An imaginary wavenumber is from DFT's curvature along a direction that the optimiser's model gave, so its size is a lower limit. Atoms' moments are Hirshfeld's. A slab's gap and edges are those of the whole thin slab at its k-points, surface states and underside included, so they aren't the material's own. Where a molecule has no bound empty level, its LUMO is a state of its box. The dipole is the whole cell's, and is positive where its positive end is on top. Lists of vibrations hold the other atoms still, and so can give a smaller imaginary one. Positions are those of the molecule and the atoms that hold it, with the vacuum along +z."}, "known_errors": ["This method's transition states missed our check against measurements: r²SCAN+rVV10 put 18 of 19, mostly of small molecules on silicon and metals, lower against the gas than experiments do, and was off by 0.38 eV on average (76% of their mean size, or 3.7 decades in a rate at 250 °C), and rev-vdW-DF2 by 0.30 eV (59%). A second check judged r²SCAN+rVV10's mean errors by pass marks that we fixed beforehand. Its measurements are mostly of small molecules, and its desorptions mostly of weakly bound ones, near 200 K. The 55 free-energy barriers to desorption from metals were 22% off, mostly too high, which passes, but is no better than guessing one value for all (rev-vdW-DF2 was 30% off, mostly too low, and misses). Without Au and Ag r²SCAN+rVV10's error is 32%, which would miss. The 31 on bare oxides and graphite were 18% off, which passes (rev-vdW-DF2 was 29% off, and misses). The 20 prefactors of desorption were 1.5 decades off, mostly too high, which only just passes, but is no better than guessing one value for all. The 16 free-energy barriers to a first reaction on metals were 26% off, mostly too low, which misses (rev-vdW-DF2 was 26% off, mostly too low, and misses). The 14 free-energy barriers to a layer's decomposition on metals were 51% off, mostly too high, which misses, and is no better than guessing one value for all (rev-vdW-DF2 was 50% off, and misses). The worst was four times too high, in a perfect layer that left its fragments no free site, and 3 more layers gave no value. The 10 chances that a precursor reacts at a collision were 4.2 decades off, too high in 8, which misses, and is no better than guessing one value for all (rev-vdW-DF2 was 4.0 decades off, too high in 8, and misses). About half of those references are our estimates from the dose that saturates a face, whereas the calculation is for its best site. The 12 chances that H₂ or CH₄ reacts at a collision with a metal were 1.6 decades off, too high in 12, which passes (rev-vdW-DF2 was 1.0 decades off, too high in 10, and passes). The 43 full layers' densities were 27% off, which misses. On metals the outcome was right for 42 of 43 molecules that react on heating, and 18 of 27 that leave whole, which misses. Another 5 of its slowest cases hadn't ended. No rate was checked for a precursor of Mo, Ru or Hf, on a native oxide, or for any precursor on a layer.", "Four cases with cobalt's spin, three of them on its oxide, were repeated in VASP as r²SCAN+rVV10 single points. Of their 14 energies, 12 agree within 0.03 eV (by 1% of their mean size, on average). The other two are 0.4 and 1.1 eV higher in VASP (32% and 24%), which kept another spin in the first, and probably another electronic state in the second. Two repeats on the metal didn't finish.", "Outside the rates, energies are electronic ones, extrapolated to no smearing, with no zero-point, thermal or entropy terms and no spin–orbit coupling. They hold for this slab and coverage, and the slab's size wasn't varied for this case.", "The layer is one small, perfect patch, and its neighbours' rearranging adds noise to every energy. A molecule beside a gap, a step or an earlier loss may go much sooner. One that has made further bonds to the face or to its neighbours, which this layer leaves out, may go much later.", "These are calculated steps on ideal slabs, and no forecast of whether or where a film grows, even where the methods agree. A rule that we built on such steps called 22 of 50 published cases of selective deposition rightly (44%), where always saying “no selectivity” gets 25.", "On the cobalt oxide, rev-vdW-DF2 and optB88-vdW nearly close the slab's gap (to 0.1 and 0.2 eV, against 0.9 in r²SCAN+rVV10 and 2.6 in HSE06-D3(BJ)), so their values there deserve less trust. For two layers' loss by heat they put the products 0.4 to 1.1 eV (18 to 36%) below r²SCAN+rVV10's, where HSE06-D3(BJ) put them 0.3 eV above."], "doubts": ["A real native oxide is disordered, has the metal beneath it, and is closer to Co(OH)₂ and rock-salt CoO, whose Co has six bonds. Wurtzite stands in for those because a rock-salt slab had several orbital states within about 0.1 eV, between which repeated runs differed. No Hubbard U is applied to Co.", "Some of these results are doubtful; see the notes after them."], "binding": {"reference": "The binding counts from another form of the surface, 0.05 eV below the prepared one in r²SCAN+rVV10, which was met in this search, so that the surface's own rearrangement isn't taken for binding. “The surface alone” below is that form, whose levels and dipole can differ from the prepared one's.", "value": {"quantity": "adsorption energy, which is negative where it binds. With its sign turned it's the barrier to desorption, if none lies in the way of adsorption", "eV": {"r²SCAN+rVV10": -0.07, "HSE06-D3(BJ)": -0.1, "optB88-vdW": -0.21, "rev-vdW-DF2": -0.2}, "agreement": "The slab's 4 methods with dispersion agree on the sign, and span 0.14 eV, about a value near zero."}, "held_by": "no bond or hydrogen bond, going by distances", "shortest_distances_Å": {"its H to the face's H": 2.37}, "states": {"the surface alone": {"bonded_neighbours_Å": {"H106": "O105 0.96", "C156": "H162 1.09, C155 1.40, C151 1.43, Co92 2.33"}, "bader_charges_e": {"H106": 0.59, "C156": -0.17}, "moments_muB": {"cell": 0.0, "Co96": -2.61, "Co88": 2.54, "Co84": -2.54, "Co95": 2.54}, "gap_eV": {"r²SCAN+rVV10": 0.9, "HSE06-D3(BJ)": 2.02}, "band_edges_from_the_vacuum_eV": {"r²SCAN+rVV10": {"highest_filled": -4.05, "lowest_empty": -3.15}, "HSE06-D3(BJ)": {"highest_filled": -4.61, "lowest_empty": -2.59}}, "dipole_e_Å": -0.67}, "the free molecule": {"bonded_neighbours_Å": {"H176": "H177 0.74", "H177": "H176 0.74"}, "bader_charges_e": {"H176": 0.0, "H177": 0.0}, "homo_lumo_gap_eV": {"r²SCAN+rVV10": 10.91, "HSE06-D3(BJ)": 11.49}}, "the bound molecule": {"bonded_neighbours_Å": {"H106": "O105 0.96", "C156": "H162 1.09, C155 1.39, C151 1.40", "H176": "H177 0.75", "H177": "H176 0.75"}, "bader_charges_e": {"H106": 0.6, "C156": -0.06, "H176": -0.02, "H177": 0.01, "sum over the atoms from the gas": -0.01}, "moments_muB": {"cell": 0.0, "Co96": -2.6, "Co88": 2.56, "Co84": -2.54, "Co93": 2.54}, "gap_eV": {"r²SCAN+rVV10": 0.91, "HSE06-D3(BJ)": 2.02}, "dipole_e_Å": -0.66}}, "vibrations": {"method": "r²SCAN+rVV10, harmonic, with imaginary wavenumbers written as negative", "moving_atoms": "H2", "zero_point_energy_less_the_reactants_eV": 0.07, "wavenumbers_per_cm": [4355, 310, 244, 222, 204, 153]}, "positions_Å": "O105 3.35 0.15 14.07; H106 3.30 0.12 15.03; C151 7.46 1.42 15.67; C155 6.86 -0.60 16.89; C156 7.01 0.09 15.69; H162 6.76 -0.41 14.75; H176 3.98 1.55 16.80; H177 4.69 1.46 16.59"}, "reactions": [{"sort": "the group's replacement by the co-reactant", "equation": "C₆H₆N* + H₂ → aniline + H*", "reacting_bonds": {"where_the_path's_search_began": "at a Co atom bonded to one N and four O, for the first molecule that was tried", "bonds_to_form": ["H177–N150", "H176–Co93"], "bonds_to_break": ["H176–H177"], "bonds_free_to_break_or_stay": ["N150–Co89", "N150–Co93"]}, "outcome": "One saddle was found on the path.", "doubts": ["Some of these results are doubtful; see the notes after them."], "reference": "Its energies count from another form of the surface, 0.05 eV below the prepared one in r²SCAN+rVV10.", "values": [{"quantity": "barrier, from the bound molecule to the highest saddle", "eV": {"r²SCAN+rVV10": 0.48, "HSE06-D3(BJ)": 0.51, "optB88-vdW": 0.6, "rev-vdW-DF2": 0.57}, "agreement": "The slab's 4 methods with dispersion span 0.12 eV, or 25% of r²SCAN+rVV10's value."}, {"quantity": "energy of the highest saddle, from the reactants apart", "eV": {"r²SCAN+rVV10": 0.41, "HSE06-D3(BJ)": 0.41, "optB88-vdW": 0.39, "rev-vdW-DF2": 0.37}, "agreement": "The slab's 4 methods with dispersion agree on the sign, and span 0.04 eV, or 10% of r²SCAN+rVV10's value."}, {"quantity": "reaction energy with all the products on the surface, from the reactants apart", "eV": {"r²SCAN+rVV10": 0.03, "HSE06-D3(BJ)": -0.04, "optB88-vdW": -0.09, "rev-vdW-DF2": -0.08}, "agreement": "The slab's 4 methods with dispersion lie on both sides of zero, and span 0.12 eV."}, {"quantity": "reaction energy with the by-product in the gas, from the reactants apart", "eV": {"r²SCAN+rVV10": 1.06, "HSE06-D3(BJ)": 1.07, "optB88-vdW": 0.85, "rev-vdW-DF2": 0.55}, "agreement": "The slab's 4 methods with dispersion agree on the sign, and span 0.52 eV, or 49% of r²SCAN+rVV10's value."}, {"quantity": "desorption energy of the by-product, which includes the surface's relaxation afterwards, with no barrier searched for", "eV": {"r²SCAN+rVV10": 1.03, "HSE06-D3(BJ)": 1.1, "optB88-vdW": 0.94, "rev-vdW-DF2": 0.63}, "agreement": "The slab's 4 methods with dispersion agree on the sign, and span 0.47 eV, or 46% of r²SCAN+rVV10's value."}], "notes": ["The search met a form of the surface 0.05 eV below the one that it began from, and energies count from the lower. A state that doesn't share that form may be too high by about as much."], "states": [{"state": "the path's start", "is": "a minimum", "energy_eV": 0.2, "lengths_Å": {"H177–N150": 2.29, "H176–Co93": 1.85, "H176–H177": 0.78, "N150–Co89": 1.94, "N150–Co93": 3.4}, "other_bonds_since_the_reactants": "Co92–C156 parted"}, {"state": "the saddle", "is": "a saddle", "energy_eV": 0.41, "lengths_Å": {"H177–N150": 1.42, "H176–Co93": 1.68, "H176–H177": 0.96, "N150–Co89": 1.99, "N150–Co93": 3.19}, "angles_deg": {"H176–H177–N150": 167, "Co89–N150–H177": 95, "Co93–N150–H177": 26, "H177–H176–Co93": 95, "N150–Co93–H176": 46}, "imaginary_wavenumber_per_cm": 762, "bonded_neighbours_Å": {"Co89": "O69 1.92, O73 1.95, O74 1.96, N150 1.99", "Co93": "H176 1.68, O77 1.92, O73 1.96, O78 1.97", "N150": "H157 1.02, C151 1.40, Co89 1.99", "H176": "H177 0.96, Co93 1.68", "H177": "H176 0.96"}, "bader_charges_e": {"Co89": 1.25, "Co93": 1.19, "N150": -1.23, "H176": -0.34, "H177": 0.28}, "moments_muB": {"cell": 0.0, "Co96": -2.6, "Co88": 2.54, "Co84": -2.54, "Co95": 2.54}, "gap_eV": {"r²SCAN+rVV10": 0.92, "HSE06-D3(BJ)": 1.98}, "dipole_e_Å": -0.67, "other_bonds_since_the_reactants": "Co92–C156 and Co93–O109 parted"}, {"state": "the path's end", "is": "a minimum", "energy_eV": 0.03, "lengths_Å": {"H177–N150": 1.03, "H176–Co93": 1.59, "H176–H177": 2.66, "N150–Co89": 2.11, "N150–Co93": 3.72}, "bonded_neighbours_Å": {"Co89": "O73 1.91, O69 1.94, O74 1.94, N150 2.11", "Co93": "H176 1.59, O77 1.96, O73 1.98, O78 2.00", "N150": "H157 1.02, H177 1.03, C151 1.44, Co89 2.11", "H176": "Co93 1.59", "H177": "N150 1.03"}, "bader_charges_e": {"Co89": 1.23, "Co93": 1.09, "N150": -1.16, "H176": -0.44, "H177": 0.44}, "moments_muB": {"cell": 0.0, "Co96": -2.6, "Co88": 2.54, "Co84": -2.54, "Co95": 2.54}, "gap_eV": {"r²SCAN+rVV10": 0.87, "HSE06-D3(BJ)": 1.94}, "dipole_e_Å": -0.62, "other_bonds_since_the_reactants": "Co92–C156 and Co93–O109 parted"}, {"state": "the surface after the step", "is": "a minimum", "lengths_Å": {"H176–Co93": 1.78}, "bonded_neighbours_Å": {"Co89": "H176 1.77, O73 1.90, O69 1.95, O74 1.95", "Co93": "H176 1.78, O73 1.94, O77 1.95, O78 1.98", "H176": "Co89 1.77, Co93 1.78"}, "bader_charges_e": {"Co89": 1.11, "Co93": 1.15, "H176": -0.46}, "moments_muB": {"cell": 0.0, "Co96": -2.62, "Co88": 2.61, "Co95": 2.55, "Co94": -2.53}, "gap_eV": {"r²SCAN+rVV10": 0.97, "HSE06-D3(BJ)": 2.19}, "band_edges_from_the_vacuum_eV": {"r²SCAN+rVV10": {"highest_filled": -4.14, "lowest_empty": -3.18}, "HSE06-D3(BJ)": {"highest_filled": -4.75, "lowest_empty": -2.56}}, "dipole_e_Å": -0.69, "other_bonds_since_the_reactants": "Co88–N137 and Co89–H176 formed, and Co93–O109 parted"}, {"state": "the leaving gas", "is": "a molecule of C₆H₇N", "lengths_Å": {"H177–N150": 1.01}, "bonded_neighbours_Å": {"N150": "H177 1.01, H157 1.01, C151 1.39", "H177": "N150 1.01"}, "bader_charges_e": {"N150": -1.15, "H177": 0.39}, "homo_lumo_gap_eV": {"r²SCAN+rVV10": 4.29, "HSE06-D3(BJ)": 5.05}}], "vibrations_at_its_top": {"method": "r²SCAN+rVV10, harmonic, with imaginary wavenumbers written as negative", "moving_atoms": "C6H8CoN", "zero_point_energy_less_the_reactants_eV": 0.13, "wavenumbers_per_cm": [3411, 3176, 3168, 3154, 3139, 3079, 1777, 1625, 1603, 1551, 1504, 1481, 1379, 1352, 1317, 1275, 1241, 1184, 1168, 1123, 1090, 1041, 1015, 989, 967, 879, 846, 812, 768, 755, 705, 640, 589, 575, 526, 502, 423, 298, 243, 231, 216, 167, 145, 113, 103, 49, 32, -742]}, "positions_Å": {"the saddle": "O69 4.87 0.95 12.13; O73 7.91 0.82 12.18; O74 6.33 3.62 12.23; O77 11.07 0.87 12.26; O78 9.41 3.73 12.26; Co89 6.40 1.80 12.94; Co93 9.49 1.82 12.78; N150 7.03 1.98 14.81; C151 7.12 0.97 15.77; C152 7.85 1.13 16.96; C153 8.06 0.06 17.81; C154 7.58 -1.21 17.49; C155 6.84 -1.38 16.33; C156 6.61 -0.30 15.49; H157 7.04 2.91 15.25; H158 8.24 2.11 17.21; H159 8.63 0.20 18.72; H160 7.77 -2.05 18.16; H161 6.44 -2.35 16.06; H162 5.98 -0.43 14.61; H176 9.36 2.06 14.44; H177 8.41 2.04 14.47", "the surface after the step": "O69 4.92 0.89 12.34; O73 7.86 0.62 11.94; O74 6.37 3.62 12.22; O77 10.89 0.92 12.30; O78 9.42 3.67 12.29; Co89 6.60 1.77 12.77; Co93 9.19 1.76 12.77; H176 7.89 2.02 13.95"}, "notes_on_the_results": {"doubts": ["As the surface before the step was relaxed, Co93–N150 parted, so it may differ from its description."]}}], "rates": {"about": "Rates are by transition-state theory, from each named method's energies on r²SCAN+rVV10's structures, with a value for each temperature. The spread is the range of the methods' logarithms. rev-vdW-DF2 and optB88-vdW are close kin, so their agreement shows little. Gases are ideal, with their translation, rigid rotation, symmetry number and spin. Calculated vibrations are r²SCAN+rVV10's harmonic ones, of the whole molecule and of the surface's light atoms that it engages. A small imaginary one counts as real, and any under 50 cm⁻¹ is raised to that. Every site is taken to cover 0.2 nm², to match the calculated one, to ignore its neighbours and to trap each molecule that strikes it while it's empty. Desorption follows from that by detailed balance. “At once” marks a constant over kT/h, about 10¹³ s⁻¹, where this theory fails and no spread is given. A reaction's rate is how fast an unreacted site is converted for good, if that were its only reaction. A layer's group that leaves as a molecule counts as lost only once it's in the gas. The rate includes the wait for a molecule, so it can't exceed the collisions, and methods that all reach that limit may still differ on the barrier. Tunnelling, other conformers and a weakly bound molecule's free gliding are left out, so the spread isn't the whole error. These are single steps on an ideal face, and not rates of growth.", "celsius": [150, 250, 350, 450], "gas_pressure_Pa": 10, "log10_collisions_with_a_site_per_second": [5.3, 5.2, 5.2, 5.1], "the_whole_molecule": {"vibrations": "calculated", "entropy_of_adsorption_J_per_mol_K_at_250_C_and_1_bar": -84, "desorption": {"log10_rate_constant_per_second": {"r²SCAN+rVV10": ["at once", "at once", "at once", "at once"], "rev-vdW-DF2": [12.1, 12.3, 12.5, 12.6], "optB88-vdW": [12.0, 12.2, 12.4, 12.5], "HSE06-D3(BJ)": ["at once", "at once", "at once", "at once"]}}, "log10_share_of_sites_taken_if_it_did_not_react": {"r²SCAN+rVV10": [-8.4, -8.4, -8.4, -8.4], "rev-vdW-DF2": [-6.8, -7.1, -7.3, -7.4], "optB88-vdW": [-6.7, -7.0, -7.2, -7.4], "HSE06-D3(BJ)": [-8.0, -8.1, -8.1, -8.1], "spread": [1.7, 1.4, 1.2, 1.0]}}, "reactions": [{"equation": "C₆H₆N* + H₂ → aniline + H*", "vibrations": "calculated", "over_its_transition_state_from_the_bound_molecule": {"log10_prefactor_per_second_at_250_C": 11.1, "arrhenius_activation_energy_eV_at_250_C": {"r²SCAN+rVV10": 0.46, "rev-vdW-DF2": 0.55, "optB88-vdW": 0.58, "HSE06-D3(BJ)": 0.49}, "log10_rate_constant_per_second": {"r²SCAN+rVV10": [5.6, 6.7, 7.4, 7.8], "rev-vdW-DF2": [4.5, 5.8, 6.6, 7.2], "optB88-vdW": [4.2, 5.5, 6.4, 7.0], "HSE06-D3(BJ)": [5.2, 6.4, 7.1, 7.6], "spread": [1.4, 1.2, 1.0, 0.8]}}, "log10_reverse_rate_constant_per_second": {"r²SCAN+rVV10": [9.9, 10.4, 10.9, 11.2], "rev-vdW-DF2": [9.2, 9.9, 10.4, 10.7], "optB88-vdW": [8.7, 9.5, 10.1, 10.5], "HSE06-D3(BJ)": [9.2, 9.9, 10.4, 10.8], "spread": [1.2, 0.9, 0.8, 0.7]}, "desorption_of_its_by_product": {"log10_prefactor_per_second_at_250_C": 18.0, "arrhenius_activation_energy_eV_at_250_C": {"r²SCAN+rVV10": 0.91, "optB88-vdW": 0.82, "HSE06-D3(BJ)": 0.98}, "log10_rate_constant_per_second": {"r²SCAN+rVV10": [7.2, 9.2, 10.6, 11.6], "rev-vdW-DF2": [11.9, "at once", "at once", "at once"], "optB88-vdW": [8.2, 10.1, 11.3, 12.2], "HSE06-D3(BJ)": [6.3, 8.5, 10.0, 11.1], "spread": [5.6, null, null, null]}}, "log10_chance_that_a_colliding_molecule_reacts_before_it_leaves": {"r²SCAN+rVV10": [-10.8, -8.2, -6.6, -5.8], "rev-vdW-DF2": [-7.5, -6.5, -5.8, -5.3], "optB88-vdW": [-8.4, -6.8, -6.0, -5.5], "HSE06-D3(BJ)": [-10.9, -8.3, -6.7, -5.8], "spread": [3.4, 1.8, 0.9, 0.5]}, "log10_rate_per_site_per_second": {"r²SCAN+rVV10": [-5.5, -3.0, -1.5, -0.7], "rev-vdW-DF2": [-2.3, -1.3, -0.7, -0.2], "optB88-vdW": [-3.2, -1.6, -0.9, -0.4], "HSE06-D3(BJ)": [-5.6, -3.1, -1.5, -0.7], "spread": [3.3, 1.8, 0.8, 0.5]}}]}, "notes_on_the_results": {"doubts": ["The face has rearranged under the bound molecule, in that 1 of its Co–C bonds parted. The binding includes that, and no barrier to it was searched for."]}, "run_times": ["r²SCAN+rVV10 relaxation in our DFT code, with the learned potential PET-MAD, given Zn for Co, choosing the steps (175 atoms): 49 s on one H200.", "r²SCAN+rVV10 single point in our DFT code, with a search for lower electronic states, 9 runs (163 to 177 atoms): 417 to 1,235 s each on 16 vCPUs (AMD EPYC, Intel Xeon).", "r²SCAN+rVV10 relaxation of a molecule in our DFT code, with the learned potential PET-MAD choosing the steps, 2 runs (2 to 14 atoms): 13 to 29 s each on 8 vCPUs (AMD EPYC).", "r²SCAN+rVV10 single point of a molecule in our DFT code, with a search for lower electronic states, 2 runs (2 to 14 atoms): 18 to 121 s each on 8 vCPUs (AMD EPYC, Intel Xeon).", "search for the step's paths with the learned potential PET-MAD and D3(BJ) (177 atoms): 6,062 s on 32 vCPUs (AMD EPYC).", "r²SCAN+rVV10 search for saddles and their ends in our DFT code, with the learned potential PET-MAD, given Zn for Co, choosing the steps (177 atoms): 8,166 s on 16 vCPUs (AMD EPYC).", "r²SCAN+rVV10 relaxation in our DFT code, with the learned potential PET-MAD, given Zn for Co, choosing the steps, 5 runs (163 to 177 atoms): 602 to 1,502 s each on 16 vCPUs (AMD EPYC).", "anneals by molecular dynamics, and relaxations with a learned potential, and not DFT (163 atoms): 43 s on one shared H100.", "rev-vdW-DF2 single point of a molecule in our DFT code, with a search for lower electronic states, 2 runs (2 to 14 atoms): 10 to 93 s each on 8 vCPUs (AMD EPYC, Intel Xeon).", "optB88-vdW single point of a molecule in our DFT code, with a search for lower electronic states, 2 runs (2 to 14 atoms): 10 to 92 s each on 8 vCPUs (AMD EPYC, Intel Xeon).", "HSE06-D3(BJ) single point of a molecule in our DFT code, with a search for lower electronic states, 2 runs (2 to 14 atoms): 9 to 111 s each on 8 vCPUs (AMD EPYC, Intel Xeon).", "rev-vdW-DF2 single point in our DFT code, with a search for lower electronic states (175 atoms): 156 s on 16 vCPUs (AMD EPYC).", "optB88-vdW single point in our DFT code, with a search for lower electronic states (175 atoms): 276 s on 16 vCPUs (AMD EPYC).", "HSE06-D3(BJ) single point in our DFT code, with a search for lower electronic states (175 atoms): 68 s on one H100.", "rev-vdW-DF2 single points on 4 structures in our DFT code, with a search for lower electronic states (177 atoms): 601 s on 16 vCPUs (AMD EPYC).", "optB88-vdW single points on 4 structures in our DFT code, with a search for lower electronic states (177 atoms): 739 s on 16 vCPUs (AMD EPYC).", "HSE06-D3(BJ) single points on 4 structures in our DFT code, with a search for lower electronic states (177 atoms): 27,227 s on 16 vCPUs (Intel Xeon).", "r²SCAN+rVV10 force constants by finite differences in our DFT code, 10 runs (163 to 177 atoms): 1,438 to 8,738 s each on 16 vCPUs (AMD EPYC, Intel Xeon).", "r²SCAN+rVV10 force constants by finite differences in our DFT code, 2 runs (2 to 14 atoms): 25 to 1,418 s each on 8 vCPUs (AMD EPYC, Intel Xeon)."]}